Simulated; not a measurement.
{"formula": "Ga2AsP", "space_group": "I-42d", "property": "point defect", "of": {"defect": "P vacancy"}, "method": {"name": "r²SCAN supercell at one k-point, searched from several starting structures in PBEsol, corrected for its size, and set against HSE06's band edges", "program": "VASP 6.6.1, with our DFT code for the band edges and the permittivity, and pydefect 0.10.1 for the correction", "known_error": "Seven anion vacancies' levels were 0.6 eV from measured ones on average; formation energies were 0.5 eV off for Schottky and Frenkel pairs, nearly all in halides, and a like calculation of neutral oxygen vacancies was 0.8 eV off."}, "notes": ["Charges from +3 to −3 were calculated, in a supercell of 48 atoms whose images lie 10.4 Å apart. There, at one mean-value k-point, away from Γ, VASP relaxed 19 defect structures with PBEsol, and then, with r²SCAN, the best at each charge that the defect held. A relaxation stops, often at its first step in the second functional, once it is predicted to gain under 4 meV more in the first or 8 meV in the second, and that gain is counted. One that runs out of steps may have up to 50 meV left. The size correction (after Kumagai and Oba) uses a static permittivity of 12.3 to 12.4 by axis.", "The remaining notes are on the crystal's structure and ground state.", "The gap in r²SCAN is typically 20 to 30% too narrow, by our tests."], "caution": "Some of these results are doubtful; see the notes after them.", "structure": {"cell": {"a": 5.558, "c": 11.104}, "sites": [["Ga", "8d", 0.2621, 0.25, 0.125], ["As", "4a", 0, 0, 0], ["P", "4b", 0, 0, 0.5]], "relaxed_in": "r²SCAN", "starting_structure": "a calculated one from the Alexandria database"}, "values": {"host_band_gap_eV": 2.05, "stable_charges": [1, -1, -2, -3], "further_charges_may_be_stable": true, "transition_levels": [{"charges": "+1/-1", "above_valence_band_eV": 0.8, "below_conduction_band_eV": 1.25}, {"charges": "-1/-2", "above_valence_band_eV": 1.78, "below_conduction_band_eV": 0.27}, {"charges": "-2/-3", "above_valence_band_eV": 1.79, "below_conduction_band_eV": 0.26}], "formation_energy_with_fermi_level_at_valence_band_top_eV": {"+3": 1.84, "+2": 1.9, "+1": 1.76, "0": 2.65, "-1": 3.36, "-2": 5.14, "-3": 6.94}, "formation_energy_with_fermi_level_in_mid_gap_eV": 2.34, "growth_for_these_energies": {"favours_the_defect": "most", "chemical_potentials_from_elements_at_0_K_eV": {"P": -1.05}, "in_equilibrium_with": ["elemental Ga", "solid GaP from the Materials Project"]}, "opposite_growth": {"chemical_potentials_from_elements_at_0_K_eV": {"P": -0.14}, "in_equilibrium_with": ["elemental As", "solid GaAs from the Materials Project", "solid GaP from the Materials Project"], "adds_to_formation_energy_eV": 0.91}, "unpaired_electrons": {"+1": 0, "-1": 0, "-2": 1, "-3": 0}, "capture_of_a_carrier": {"charge_before": 1, "captures": "electron", "zero_phonon_line_eV": 1.16, "relaxation_energy_eV": 0.37, "mean_phonon_energy_meV": 16, "huang_rhys_factor": 22.8, "classical_barrier_to_nonradiative_capture_eV": 0.42, "emission_peak_if_radiative_eV": 0.79, "emission_width_at_300_K_eV": 0.33}}, "ground_state": {"method": "r²SCAN", "program": "our DFT code", "energy_above_hull_meV_per_atom": 3, "magnetic_order": "none"}, "notes_on_the_results": {"notes": ["Aligned by the mean electrostatic potential, HSE06's valence-band top lies 0.20 eV below r²SCAN's, and its conduction-band bottom 0.22 eV above r²SCAN's, whose gap is 1.63 eV with the supercell's settings. Unless it is said below, a deep level stays put while those edges move, so its depth changes by that edge's shift.", "The level (+1/−1) takes more than one electron at once, but there the charge 0 lies 0.09 eV higher, so near that a negative U isn't shown.", "At a charge of +1, its 4 nearest Ga (at first 2.37 Å away) move by up to 0.4 Å outwards and 0.4 Å inwards. At a charge of −1, its 4 nearest Ga (at first 2.37 Å away) move about 0.3 Å inwards. At a charge of −2, with one unpaired electron and 35% of the atoms' spin on two Ga, its 4 nearest Ga (at first 2.37 Å away) move about 0.4 Å inwards. At a charge of −3, its 4 nearest Ga (at first 2.37 Å away) move about 0.55 Å inwards.", "At a charge of +3 it or the atoms near it can rearrange, but the best such structure that was found misses being stable by 0.08 eV where it comes nearest: its 4 nearest Ga (at first 2.37 Å away) move about 0.5 Å outwards.", "These energies put the crystal 3 meV per atom above its competing phases of other formulas, which is within the functional's error, so it is taken as level with them, which narrows the chemical potentials' range or fixes them.", "At a charge of +1 the defect can capture an electron from the conduction-band bottom, which frees 1.16 eV. The atoms then move, by 6.6 amu^½ Å in mass-weighted distance, and give 0.37 eV to phonons, so the emission peaks at 0.79 eV. Of that relaxation, 0.03 eV is the correction for the cell's size, mostly for the ions' polarisation beyond it. The motion and its forces are only those within the cell. By the forces that set off that motion, the phonons' mean energy is 16 meV, and so the Huang–Rhys factor is 23. That makes the band 0.18 eV wide at half its height in the cold, and 0.33 eV at 300 K. The two states' parabolas cross 0.42 eV up, which is the classical barrier to capture without light. Any error in HSE06's gap passes into these energies. This capture is at the level (+1/0), 0.89 eV above the valence-band top and 1.16 eV below the conduction-band bottom. That isn't among the levels above, since the state at a charge of 0 misses being stable by 0.09 eV where it comes nearest. In that state, with one unpaired electron and 45% of the atoms' spin on four Ga, its 4 nearest Ga (at first 2.37 Å away) move by 0.1 to 0.4 Å inwards. Stiff modes rule the phonons' mean energy, so the Huang–Rhys factor is a lower bound. In our tests in GaN, this method's emission peaks were 0.15 to 0.9 eV too low.", "That near the conduction-band bottom, and at so high a charge, (−1/−2) and (−2/−3) may not lie in the gap at all, given the error of the correction for the cell's size.", "The size correction reaches 1.8 eV, so the energy at a charge of −3 is less sure. The charge −2 is stable by only 0.01 eV, which is within this method's error, so it may not be stable at all.", "The remaining notes are on the crystal's structure and ground state.", "An estimate puts this formula's other structure higher. It rests on a stored DFT result in our DFT code's r²SCAN+rVV10, shifted by a fit to the scale of our DFT code's r²SCAN. Only the shift depends on a structure that a learned potential relaxed."]}, "run_times": {"this_property": ["Our DFT code, r²SCAN single point (8 atoms, 75 k-points): 8 s on 4 vCPUs (Intel Xeon).", "Our DFT code, HSE06 single point with band energies (8 atoms, 75 k-points, bands at 3 k-points): 26 s on 16 vCPUs (AMD EPYC).", "Our DFT code, r²SCAN single point with band energies (8 atoms, 147 k-points, bands at 4 k-points): 10 s on 4 vCPUs (Intel Xeon).", "Our DFT code, r²SCAN DFPT Γ-point phonons, permittivity and Born charges with their ground state (8 atoms, 5×5×5 k-mesh, 8×8×8 k-mesh for the density and further k-points of its own for the field's response): 42 s on 16 vCPUs (AMD EPYC).", "pydefect, finite-size charge corrections, 23 runs: 1 to 2 s each on 4 vCPUs (AMD EPYC), summing to 42 s.", "Its runs, timed or not, include those on the perfect crystal, and any on an element, but not those behind its hull of competing phases."]}}